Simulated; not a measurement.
{"material": "amorphous Si₂Y₂O₇ on 4H-SiC", "family": "amorphous insulators on GaN and silicon carbide", "design": {"channel": "4H-SiC", "host": "Y", "guest": "Si", "share": 0.5, "nitrogen": 0}, "what": "one periodic stack of amorphous Si₂Y₂O₇ and 4H-SiC(0001), with two interfaces", "formula": "Y18C120H24O75Si138", "method": "Quenched from the melt with the learned potential PET-MAD, and partly relaxed in r²SCAN with the channel's inner planes held. The barriers use this stack's line-up, HSE06 edges for the channel, and dielectric-dependent PBE0 edges for the vibrating glass. The channel is two mirrored halves, whose backs are capped with hydrogen and face each other across a gap.", "check_against_measurements": {"summary": "Barriers for holes were compared with 18 photoemission values from three groups, mostly of simple oxides on GaN. A change of insulator within one group's values was 0.63 eV off, against 1.03 eV for predicting no change, but among the metal oxides alone it was hardly better than predicting no change. Barriers for electrons failed the same check (1.6 eV off, no better than no change), and oxynitrides, the interface's own dipole and the other properties are unchecked.", "properties": {"barrier for holes": {"bar": "missed, with an error in a change of 0.63 eV, where 0.5 was allowed and predicting no change gives 1.03", "least_change_taken_as_resolved": "0.65 eV"}}, "failed": {"barrier for electrons": "an error in a change of 1.63 eV, against a bar of 0.50 and 1.60 for predicting no change"}}, "known_limit": "Against 12 measured cases on GaN and SiC, ten of this method's conduction edges were within about 0.8 eV, as often high as low. MgO's was about 3 eV too low, and that of an oxide of Al and Ti 1.5 eV too high. So a change in the barrier for electrons between insulators was no better than predicting none.", "caveats": ["By our own rule, a cell is partly crystallised if its cations' strongest Bragg peak is over half a perfect crystal's. Glassy ones have 0.15 to 0.4 of it, and some lie between.", "The hybrid's gaps of these glasses can miss those of real films by about 2 eV either way. Silica's is 9.9 eV against a measured 8.9 (Afanas'ev and Stesmans, 2000), and MgO's barriers on GaN are 2.3 eV for holes and 0.1 for electrons, against a measured 1.2 and 2.8 (Supardan and colleagues, 2019)."], "against_photoemission": "This very pair wasn't compared. In the check's SiO₂ on 4H-SiC, the insulator's conduction edge over the channel's valence edge is 0.13 eV above one group's measured value, and the barrier for holes is 0.88 eV above one group's measured value. This design may miss by another amount.", "quench_ps": 13.8, "partly_crystallised": false, "strongest_bragg_peak_of_the_cations": 0.23, "barriers_ev": {"electrons": 1.284, "holes": 2.87}, "r2scan_gap_at_one_k_point_ev": 2.433, "largest_force_left_ev_angstrom": 0.054, "structure_from_learned_potential": {"lattice_angstrom": [[9.228, 5.328, 0.0], [-9.228, 5.328, 0.0], [0.0, 0.0, 45.315]], "sites_fractional": [["Si", 0.0008, 0.4989, 0.6067], ["Si", 0.1662, 0.8322, 0.6036], ["Si", 0.9996, 0.9961, 0.6027], ["Si", 0.1703, 0.3392, 0.6058], ["Si", 0.3361, 0.6717, 0.6047], ["Si", 0.3337, 0.1671, 0.6038], ["Si", 0.5028, 0.5018, 0.6062], ["Si", 0.6684, 0.8326, 0.6041], ["Si", 0.5003, 0.0058, 0.6048], ["Si", 0.6641, 0.3264, 0.6027], ["Si", 0.8363, 0.6668, 0.6029], ["Si", 0.8355, 0.1637, 0.6059], ["C", 0.1657, 0.6654, 0.5911], ["C", 0.333, 0.0, 0.5906], ["C", 0.1667, 0.1682, 0.5918], ["C", 0.3373, 0.503, 0.5916], ["C", 0.5024, 0.8387, 0.5912], ["C", 0.5, 0.3343, 0.5907], ["C", 0.6678, 0.6651, 0.591], ["C", 0.8353, 0.9992, 0.5904], ["C", 0.6691, 0.1639, 0.5902], ["C", 0.8325, 0.497, 0.5915], ["C", 0.001, 0.8323, 0.589], ["C", 0.0011, 0.3332, 0.5919], ["Si", 0.1661, 0.6659, 0.5494], ["Si", 0.3334, 0.9997, 0.5489], ["Si", 0.1665, 0.1673, 0.5494], ["Si", 0.3341, 0.5004, 0.5496], ["Si", 0.5004, 0.8348, 0.5494], ["Si", 0.4998, 0.3341, 0.5491], ["Si", 0.6663, 0.6659, 0.5492], ["Si", 0.8335, 0.0001, 0.549], ["Si", 0.6673, 0.1656, 0.5489], ["Si", 0.8334, 0.4993, 0.5493], ["Si", 0.9999, 0.8331, 0.5482], ["Si", 0.0001, 0.3335, 0.5499], ["C", 0.1667, 0.5, 0.5354], ["C", 0.3333, 0.8333, 0.5354], ["C", 0.1667, 1.0, 0.5354], ["C", 0.3333, 0.3333, 0.5354], ["C", 0.5, 0.6667, 0.5354], ["C", 0.5, 0.1667, 0.5354], ["C", 0.6667, 0.5, 0.5354], ["C", 0.8333, 0.8333, 0.5354], ["C", 0.6667, 1.0, 0.5354], ["C", 0.8333, 0.3333, 0.5354], ["C", 0.0, 0.6667, 0.5354], ["C", 0.0, 0.1667, 0.5354], ["Si", 0.1667, 0.5, 0.4936], ["Si", 0.3333, 0.8333, 0.4936], ["Si", 0.1667, 1.0, 0.4936], ["Si", 0.3333, 0.3333, 0.4936], ["Si", 0.5, 0.6667, 0.4936], ["Si", 0.5, 0.1667, 0.4936], ["Si", 0.6667, 0.5, 0.4936], ["Si", 0.8333, 0.8333, 0.4936], ["Si", 0.6667, 1.0, 0.4936], ["Si", 0.8333, 0.3333, 0.4936], ["Si", 0.0, 0.6667, 0.4936], ["Si", 0.0, 0.1667, 0.4936], ["C", 0.1667, 0.6667, 0.4797], ["C", 0.3333, 0.0, 0.4797], ["C", 0.1667, 0.1667, 0.4797], ["C", 0.3333, 0.5, 0.4797], ["C", 0.5, 0.8333, 0.4797], ["C", 0.5, 0.3333, 0.4797], ["C", 0.6667, 0.6667, 0.4797], ["C", 0.8333, 0.0, 0.4797], ["C", 0.6667, 0.1667, 0.4797], ["C", 0.8333, 0.5, 0.4797], ["C", 0.0, 0.8333, 0.4797], ["C", 0.0, 0.3333, 0.4797], ["Si", 0.1667, 0.6667, 0.438], ["Si", 0.3333, 0.0, 0.438], ["Si", 0.1667, 0.1667, 0.438], ["Si", 0.3333, 0.5, 0.438], ["Si", 0.5, 0.8333, 0.438], ["Si", 0.5, 0.3333, 0.438], ["Si", 0.6667, 0.6667, 0.438], ["Si", 0.8333, 0.0, 0.438], ["Si", 0.6667, 0.1667, 0.438], ["Si", 0.8333, 0.5, 0.438], ["Si", 0.0, 0.8333, 0.438], ["Si", 0.0, 0.3333, 0.438], ["C", 1.0, 0.5, 0.4243], ["C", 0.1667, 0.8333, 0.4243], ["C", 0.0, 0.0, 0.4243], ["C", 0.1667, 0.3333, 0.4243], ["C", 0.3333, 0.6667, 0.4243], ["C", 0.3333, 0.1667, 0.4243], ["C", 0.5, 0.5, 0.4243], ["C", 0.6667, 0.8333, 0.4243], ["C", 0.5, 1.0, 0.4243], ["C", 0.6667, 0.3333, 0.4243], ["C", 0.8333, 0.6667, 0.4243], ["C", 0.8333, 0.1667, 0.4243], ["Si", 1.0, 0.5, 0.3825], ["Si", 0.1667, 0.8333, 0.3825], ["Si", 0.0, 0.0, 0.3825], ["Si", 0.1667, 0.3333, 0.3825], ["Si", 0.3333, 0.6667, 0.3825], ["Si", 0.3333, 0.1667, 0.3825], ["Si", 0.5, 0.5, 0.3825], ["Si", 0.6667, 0.8333, 0.3825], ["Si", 0.5, 1.0, 0.3825], ["Si", 0.6667, 0.3333, 0.3825], ["Si", 0.8333, 0.6667, 0.3825], ["Si", 0.8333, 0.1667, 0.3825], ["C", 0.1667, 0.6667, 0.3686], ["C", 0.3333, 0.0, 0.3686], ["C", 0.1667, 0.1667, 0.3686], ["C", 0.3333, 0.5, 0.3686], ["C", 0.5, 0.8333, 0.3686], ["C", 0.5, 0.3333, 0.3686], ["C", 0.6667, 0.6667, 0.3686], ["C", 0.8333, 0.0, 0.3686], ["C", 0.6667, 0.1667, 0.3686], ["C", 0.8333, 0.5, 0.3686], ["C", 0.0, 0.8333, 0.3686], ["C", 0.0, 0.3333, 0.3686], ["H", 0.1667, 0.6667, 0.345], ["H", 0.3333, 0.0, 0.345], ["H", 0.1667, 0.1667, 0.345], ["H", 0.3333, 0.5, 0.345], ["H", 0.5, 0.8333, 0.345], ["H", 0.5, 0.3333, 0.345], ["H", 0.6667, 0.6667, 0.345], ["H", 0.8333, 0.0, 0.345], ["H", 0.6667, 0.1667, 0.345], ["H", 0.8333, 0.5, 0.345], ["H", 0.0, 0.8333, 0.345], ["H", 0.0, 0.3333, 0.345], ["Si", 0.9998, 0.5046, 0.0023], ["Si", 0.1641, 0.8307, 0.0007], ["Si", 0.0025, 0.0043, 0.9991], ["Si", 0.1595, 0.331, 0.0003], ["Si", 0.3273, 0.6621, 0.9985], ["Si", 0.3315, 0.1702, 0.0007], ["Si", 0.5022, 0.5072, 0.9992], ["Si", 0.6639, 0.8384, 0.9976], ["Si", 0.4929, 0.0037, 0.9981], ["Si", 0.6686, 0.3398, 0.0011], ["Si", 0.8312, 0.6738, 0.9975], ["Si", 0.8319, 0.1716, 0.0004], ["C", 0.1666, 0.6669, 0.0148], ["C", 0.3303, 0.0021, 0.0139], ["C", 0.166, 0.1689, 0.0143], ["C", 0.3308, 0.4987, 0.0133], ["C", 0.495, 0.8359, 0.0115], ["C", 0.5006, 0.3377, 0.0132], ["C", 0.6666, 0.6731, 0.0132], ["C", 0.8332, 0.0044, 0.0123], ["C", 0.6629, 0.1676, 0.0131], ["C", 0.8328, 0.5073, 0.0141], ["C", 0.9985, 0.8357, 0.0132], ["C", 0.9965, 0.335, 0.0149], ["Si", 0.167, 0.6666, 0.056], ["Si", 0.333, 0.0002, 0.0555], ["Si", 0.1666, 0.1668, 0.0557], ["Si", 0.3331, 0.5, 0.0551], ["Si", 0.4989, 0.8338, 0.0544], ["Si", 0.5002, 0.3345, 0.0554], ["Si", 0.6669, 0.6681, 0.0549], ["Si", 0.8332, 0.0006, 0.0549], ["Si", 0.6657, 0.1661, 0.0554], ["Si", 0.8331, 0.502, 0.0557], ["Si", 0.9992, 0.8335, 0.0551], ["Si", 0.9994, 0.3333, 0.0561], ["C", 0.1667, 0.5, 0.0693], ["C", 0.3333, 0.8333, 0.0693], ["C", 0.1667, 1.0, 0.0693], ["C", 0.3333, 0.3333, 0.0693], ["C", 0.5, 0.6667, 0.0693], ["C", 0.5, 0.1667, 0.0693], ["C", 0.6667, 0.5, 0.0693], ["C", 0.8333, 0.8333, 0.0693], ["C", 0.6667, 1.0, 0.0693], ["C", 0.8333, 0.3333, 0.0693], ["C", 0.0, 0.6667, 0.0693], ["C", 0.0, 0.1667, 0.0693], ["Si", 0.1667, 0.5, 0.1111], ["Si", 0.3333, 0.8333, 0.1111], ["Si", 0.1667, 1.0, 0.1111], ["Si", 0.3333, 0.3333, 0.1111], ["Si", 0.5, 0.6667, 0.1111], ["Si", 0.5, 0.1667, 0.1111], ["Si", 0.6667, 0.5, 0.1111], ["Si", 0.8333, 0.8333, 0.1111], ["Si", 0.6667, 1.0, 0.1111], ["Si", 0.8333, 0.3333, 0.1111], ["Si", 0.0, 0.6667, 0.1111], ["Si", 0.0, 0.1667, 0.1111], ["C", 0.1667, 0.6667, 0.125], ["C", 0.3333, 0.0, 0.125], ["C", 0.1667, 0.1667, 0.125], ["C", 0.3333, 0.5, 0.125], ["C", 0.5, 0.8333, 0.125], ["C", 0.5, 0.3333, 0.125], ["C", 0.6667, 0.6667, 0.125], ["C", 0.8333, 0.0, 0.125], ["C", 0.6667, 0.1667, 0.125], ["C", 0.8333, 0.5, 0.125], ["C", 0.0, 0.8333, 0.125], ["C", 0.0, 0.3333, 0.125], ["Si", 0.1667, 0.6667, 0.1667], ["Si", 0.3333, 0.0, 0.1667], ["Si", 0.1667, 0.1667, 0.1667], ["Si", 0.3333, 0.5, 0.1667], ["Si", 0.5, 0.8333, 0.1667], ["Si", 0.5, 0.3333, 0.1667], ["Si", 0.6667, 0.6667, 0.1667], ["Si", 0.8333, 0.0, 0.1667], ["Si", 0.6667, 0.1667, 0.1667], ["Si", 0.8333, 0.5, 0.1667], ["Si", 0.0, 0.8333, 0.1667], ["Si", 0.0, 0.3333, 0.1667], ["C", 1.0, 0.5, 0.1805], ["C", 0.1667, 0.8333, 0.1805], ["C", 0.0, 0.0, 0.1805], ["C", 0.1667, 0.3333, 0.1805], ["C", 0.3333, 0.6667, 0.1805], ["C", 0.3333, 0.1667, 0.1805], ["C", 0.5, 0.5, 0.1805], ["C", 0.6667, 0.8333, 0.1805], ["C", 0.5, 1.0, 0.1805], ["C", 0.6667, 0.3333, 0.1805], ["C", 0.8333, 0.6667, 0.1805], ["C", 0.8333, 0.1667, 0.1805], ["Si", 1.0, 0.5, 0.2223], ["Si", 0.1667, 0.8333, 0.2223], ["Si", 0.0, 0.0, 0.2223], ["Si", 0.1667, 0.3333, 0.2223], ["Si", 0.3333, 0.6667, 0.2223], ["Si", 0.3333, 0.1667, 0.2223], ["Si", 0.5, 0.5, 0.2223], ["Si", 0.6667, 0.8333, 0.2223], ["Si", 0.5, 1.0, 0.2223], ["Si", 0.6667, 0.3333, 0.2223], ["Si", 0.8333, 0.6667, 0.2223], ["Si", 0.8333, 0.1667, 0.2223], ["C", 0.1667, 0.6667, 0.2362], ["C", 0.3333, 0.0, 0.2362], ["C", 0.1667, 0.1667, 0.2362], ["C", 0.3333, 0.5, 0.2362], ["C", 0.5, 0.8333, 0.2362], ["C", 0.5, 0.3333, 0.2362], ["C", 0.6667, 0.6667, 0.2362], ["C", 0.8333, 0.0, 0.2362], ["C", 0.6667, 0.1667, 0.2362], ["C", 0.8333, 0.5, 0.2362], ["C", 0.0, 0.8333, 0.2362], ["C", 0.0, 0.3333, 0.2362], ["H", 0.1667, 0.6667, 0.2598], ["H", 0.3333, 0.0, 0.2598], ["H", 0.1667, 0.1667, 0.2598], ["H", 0.3333, 0.5, 0.2598], ["H", 0.5, 0.8333, 0.2598], ["H", 0.5, 0.3333, 0.2598], ["H", 0.6667, 0.6667, 0.2598], ["H", 0.8333, 0.0, 0.2598], ["H", 0.6667, 0.1667, 0.2598], ["H", 0.8333, 0.5, 0.2598], ["H", 0.0, 0.8333, 0.2598], ["H", 0.0, 0.3333, 0.2598], ["Y", 0.318, 0.4486, 0.9366], ["Y", 0.1701, 0.6191, 0.7719], ["O", 0.6464, 0.2982, 0.6386], ["O", 0.4952, 0.0985, 0.7858], ["Y", 0.0242, 0.8443, 0.9331], ["O", 0.5083, 0.5058, 0.6429], ["O", 0.8268, 0.013, 0.6951], ["O", 0.0387, 0.8609, 0.8419], ["Si", 0.3983, 0.0974, 0.9414], ["Y", 0.0306, 0.1627, 0.6715], ["Y", 0.9598, 0.1256, 0.9282], ["O", 0.3109, 0.7628, 0.8753], ["O", 0.7604, 0.2687, 0.7067], ["Si", 0.4177, 0.6924, 0.8741], ["Si", 0.539, 0.4828, 0.6779], ["O", 0.0145, 0.0137, 0.9632], ["O", 0.6595, 0.6447, 0.8192], ["O", 0.5393, 0.8747, 0.7997], ["Y", 0.6303, 0.9508, 0.6684], ["O", 0.2678, 0.8555, 0.7956], ["O", 0.4119, 0.4753, 0.6982], ["O", 0.6631, 0.8471, 0.9621], ["O", 0.9351, 0.4504, 0.8612], ["O", 0.1624, 0.2788, 0.9051], ["Si", 0.8412, 0.3932, 0.7323], ["O", 0.2761, 0.9778, 0.9204], ["O", 0.3394, 0.5479, 0.8541], ["O", 0.0404, 0.5305, 0.8116], ["O", 0.8647, 0.3774, 0.9179], ["O", 0.4744, 0.0184, 0.961], ["O", 0.6943, 0.3454, 0.9648], ["O", 0.8245, 0.1713, 0.8829], ["Si", 0.8243, 0.3219, 0.8846], ["O", 0.1765, 0.348, 0.642], ["O", 0.5218, 0.6847, 0.7499], ["O", 0.5417, 0.3302, 0.6795], ["O", 0.4994, 0.0336, 0.6424], ["O", 0.5093, 0.5178, 0.9633], ["O", 0.9863, 0.4913, 0.966], ["Si", 0.4845, 0.7904, 0.7314], ["O", 0.0491, 0.7368, 0.7609], ["Y", 0.446, 0.4483, 0.7506], ["Si", 0.07, 0.3283, 0.7367], ["Si", 0.0281, 0.9844, 0.8231], ["O", 0.0916, 0.3547, 0.7015], ["O", 0.0008, 0.9742, 0.6397], ["O", 0.8274, 0.8869, 0.7463], ["Y", 0.2541, 0.3215, 0.8617], ["O", 0.3393, 0.7789, 0.7434], ["O", 0.8707, 0.901, 0.9123], ["O", 0.8615, 0.9601, 0.8185], ["Y", 0.6649, 0.708, 0.9283], ["O", 0.9921, 0.42, 0.7485], ["O", 0.4707, 0.7655, 0.6959], ["Si", 0.8418, 0.356, 0.9526], ["O", 0.2489, 0.9865, 0.7419], ["O", 0.7831, 0.2445, 0.8231], ["O", 0.1725, 0.1255, 0.6993], ["Si", 0.8865, 0.4173, 0.8253], ["O", 0.583, 0.8129, 0.8667], ["Si", 0.4784, 0.1756, 0.6596], ["Y", 0.2796, 0.7685, 0.9266], ["O", 0.4195, 0.6543, 0.9099], ["O", 0.0673, 0.7033, 0.9052], ["O", 0.5117, 0.2216, 0.9195], ["O", 0.432, 0.2764, 0.8648], ["O", 0.9061, 0.5421, 0.7139], ["O", 0.8631, 0.6817, 0.6395], ["Y", 0.0983, 0.7104, 0.8595], ["O", 0.8305, 0.6859, 0.9611], ["O", 0.4864, 0.0165, 0.8382], ["O", 0.1635, 0.8136, 0.9655], ["O", 0.3376, 0.1732, 0.9642], ["O", 0.6691, 0.8281, 0.6394], ["Y", 0.5567, 0.1498, 0.7405], ["O", 0.6349, 0.9681, 0.7349], ["O", 0.8366, 0.2014, 0.9626], ["O", 0.4165, 0.2475, 0.733], ["Si", 0.6689, 0.5276, 0.7994], ["O", 0.7225, 0.3508, 0.7573], ["Y", 0.8684, 0.7169, 0.7277], ["O", 0.7691, 0.4721, 0.8169], ["Si", 0.0045, 0.8298, 0.6543], ["O", 0.9915, 0.4965, 0.6425], ["O", 0.5098, 0.3817, 0.7952], ["O", 0.3088, 0.6398, 0.9628], ["Si", 0.4456, 0.9526, 0.805], ["O", 0.1243, 0.1488, 0.8339], ["Si", 0.5434, 0.3348, 0.8931], ["Y", 0.6915, 0.8021, 0.7878], ["O", 0.8338, 0.1451, 0.6417], ["O", 0.5646, 0.4857, 0.9042], ["Si", 0.2933, 0.1069, 0.715], ["O", 0.9405, 0.1636, 0.7436], ["O", 0.4017, 0.0742, 0.6916], ["O", 0.6745, 0.3201, 0.8753], ["O", 0.0944, 0.9785, 0.7894], ["Si", 0.1658, 0.8983, 0.7722], ["Y", 0.2736, 0.5442, 0.6758], ["Y", 0.8097, 0.463, 0.6706], ["O", 0.3465, 0.1681, 0.6399], ["Si", 0.8129, 0.0118, 0.7303], ["O", 0.1479, 0.8365, 0.6397], ["Y", 0.5547, 0.2436, 0.8274], ["Y", 0.7128, 0.0137, 0.8462], ["O", 0.6981, 0.5917, 0.6908], ["O", 0.708, 0.5988, 0.7661], ["O", 0.2195, 0.4129, 0.7551], ["O", 0.1378, 0.3147, 0.9646], ["O", 0.9954, 0.8235, 0.6886], ["O", 0.34, 0.6838, 0.6398]]}, "structure_after_r2scan": {"lattice_angstrom": [[9.228, 5.328, 0.0], [-9.228, 5.328, 0.0], [0.0, 0.0, 45.315]], "sites_fractional": [["Si", 0.0014, 0.498, 0.6066], ["Si", 0.1669, 0.8315, 0.6036], ["Si", 0.9994, 0.9944, 0.603], ["Si", 0.1704, 0.3377, 0.606], ["Si", 0.3358, 0.6705, 0.6051], ["Si", 0.3339, 0.1658, 0.6041], ["Si", 0.5029, 0.5001, 0.6064], ["Si", 0.6682, 0.8313, 0.6046], ["Si", 0.5007, 0.0045, 0.6048], ["Si", 0.6641, 0.3256, 0.6028], ["Si", 0.8363, 0.6658, 0.603], ["Si", 0.8363, 0.1628, 0.6062], ["C", 0.1664, 0.665, 0.5912], ["C", 0.3334, 0.9993, 0.5907], ["C", 0.1668, 0.1667, 0.5921], ["C", 0.3376, 0.502, 0.5919], ["C", 0.5023, 0.8372, 0.5914], ["C", 0.4999, 0.3332, 0.5909], ["C", 0.6677, 0.6641, 0.5913], ["C", 0.8352, 0.9979, 0.5906], ["C", 0.6697, 0.1635, 0.5904], ["C", 0.8326, 0.4963, 0.5916], ["C", 0.0012, 0.8314, 0.5891], ["C", 0.0015, 0.3323, 0.592], ["Si", 0.1663, 0.6659, 0.5495], ["Si", 0.3335, 0.9995, 0.549], ["Si", 0.1665, 0.167, 0.5495], ["Si", 0.3341, 0.5003, 0.5498], ["Si", 0.5004, 0.8347, 0.5495], ["Si", 0.4998, 0.3339, 0.5492], ["Si", 0.6663, 0.6658, 0.5493], ["Si", 0.8336, 0.9999, 0.5492], ["Si", 0.6675, 0.1655, 0.549], ["Si", 0.8333, 0.4991, 0.5494], ["Si", 0.9999, 0.8329, 0.5483], ["Si", 0.0002, 0.3332, 0.5499], ["C", 0.1667, 0.5, 0.5354], ["C", 0.3333, 0.8333, 0.5354], ["C", 0.1667, 1.0, 0.5354], ["C", 0.3333, 0.3333, 0.5354], ["C", 0.5, 0.6667, 0.5354], ["C", 0.5, 0.1667, 0.5354], ["C", 0.6667, 0.5, 0.5354], ["C", 0.8333, 0.8333, 0.5354], ["C", 0.6667, 1.0, 0.5354], ["C", 0.8333, 0.3333, 0.5354], ["C", 0.0, 0.6667, 0.5354], ["C", 0.0, 0.1667, 0.5354], ["Si", 0.1667, 0.5, 0.4936], ["Si", 0.3333, 0.8333, 0.4936], ["Si", 0.1667, 1.0, 0.4936], ["Si", 0.3333, 0.3333, 0.4936], ["Si", 0.5, 0.6667, 0.4936], ["Si", 0.5, 0.1667, 0.4936], ["Si", 0.6667, 0.5, 0.4936], ["Si", 0.8333, 0.8333, 0.4936], ["Si", 0.6667, 1.0, 0.4936], ["Si", 0.8333, 0.3333, 0.4936], ["Si", 0.0, 0.6667, 0.4936], ["Si", 0.0, 0.1667, 0.4936], ["C", 0.1667, 0.6667, 0.4797], ["C", 0.3333, 0.0, 0.4797], ["C", 0.1667, 0.1667, 0.4797], ["C", 0.3333, 0.5, 0.4797], ["C", 0.5, 0.8333, 0.4797], ["C", 0.5, 0.3333, 0.4797], ["C", 0.6667, 0.6667, 0.4797], ["C", 0.8333, 0.0, 0.4797], ["C", 0.6667, 0.1667, 0.4797], ["C", 0.8333, 0.5, 0.4797], ["C", 0.0, 0.8333, 0.4797], ["C", 0.0, 0.3333, 0.4797], ["Si", 0.1667, 0.6667, 0.438], ["Si", 0.3333, 0.0, 0.438], ["Si", 0.1667, 0.1667, 0.438], ["Si", 0.3333, 0.5, 0.438], ["Si", 0.5, 0.8333, 0.438], ["Si", 0.5, 0.3333, 0.438], ["Si", 0.6667, 0.6667, 0.438], ["Si", 0.8333, 0.0, 0.438], ["Si", 0.6667, 0.1667, 0.438], ["Si", 0.8333, 0.5, 0.438], ["Si", 0.0, 0.8333, 0.438], ["Si", 0.0, 0.3333, 0.438], ["C", 1.0, 0.5, 0.4243], ["C", 0.1667, 0.8333, 0.4243], ["C", 0.0, 0.0, 0.4243], ["C", 0.1667, 0.3333, 0.4243], ["C", 0.3333, 0.6667, 0.4243], ["C", 0.3333, 0.1667, 0.4243], ["C", 0.5, 0.5, 0.4243], ["C", 0.6667, 0.8333, 0.4243], ["C", 0.5, 1.0, 0.4243], ["C", 0.6667, 0.3333, 0.4243], ["C", 0.8333, 0.6667, 0.4243], ["C", 0.8333, 0.1667, 0.4243], ["Si", 1.0, 0.5, 0.3825], ["Si", 0.1667, 0.8333, 0.3825], ["Si", 0.0, 0.0, 0.3825], ["Si", 0.1667, 0.3333, 0.3825], ["Si", 0.3333, 0.6667, 0.3825], ["Si", 0.3333, 0.1667, 0.3825], ["Si", 0.5, 0.5, 0.3825], ["Si", 0.6667, 0.8333, 0.3825], ["Si", 0.5, 1.0, 0.3825], ["Si", 0.6667, 0.3333, 0.3825], ["Si", 0.8333, 0.6667, 0.3825], ["Si", 0.8333, 0.1667, 0.3825], ["C", 0.1667, 0.6667, 0.3686], ["C", 0.3333, 0.0, 0.3686], ["C", 0.1667, 0.1667, 0.3686], ["C", 0.3333, 0.5, 0.3686], ["C", 0.5, 0.8333, 0.3686], ["C", 0.5, 0.3333, 0.3686], ["C", 0.6667, 0.6667, 0.3686], ["C", 0.8333, 0.0, 0.3686], ["C", 0.6667, 0.1667, 0.3686], ["C", 0.8333, 0.5, 0.3686], ["C", 0.0, 0.8333, 0.3686], ["C", 0.0, 0.3333, 0.3686], ["H", 0.1667, 0.6667, 0.345], ["H", 0.3333, 0.0, 0.345], ["H", 0.1667, 0.1667, 0.345], ["H", 0.3333, 0.5, 0.345], ["H", 0.5, 0.8333, 0.345], ["H", 0.5, 0.3333, 0.345], ["H", 0.6667, 0.6667, 0.345], ["H", 0.8333, 0.0, 0.345], ["H", 0.6667, 0.1667, 0.345], ["H", 0.8333, 0.5, 0.345], ["H", 0.0, 0.8333, 0.345], ["H", 0.0, 0.3333, 0.345], ["Si", 0.9998, 0.5028, 0.0025], ["Si", 0.1635, 0.8286, 0.0011], ["Si", 0.0031, 0.0026, 0.9995], ["Si", 0.1606, 0.3299, 0.0004], ["Si", 0.3273, 0.6603, 0.9989], ["Si", 0.3325, 0.1683, 0.0007], ["Si", 0.5019, 0.5052, 0.9997], ["Si", 0.6641, 0.8366, 0.9982], ["Si", 0.4928, 0.0006, 0.9988], ["Si", 0.6687, 0.3376, 0.0011], ["Si", 0.8309, 0.6713, 0.998], ["Si", 0.8322, 0.1698, 0.0008], ["C", 0.1665, 0.6653, 0.015], ["C", 0.3301, 0.0002, 0.014], ["C", 0.167, 0.1676, 0.0142], ["C", 0.331, 0.4973, 0.0136], ["C", 0.4954, 0.8339, 0.0119], ["C", 0.5009, 0.336, 0.0132], ["C", 0.6666, 0.6714, 0.0135], ["C", 0.8336, 0.0029, 0.0125], ["C", 0.6628, 0.1656, 0.0133], ["C", 0.8327, 0.5052, 0.0142], ["C", 0.9984, 0.834, 0.0135], ["C", 0.9972, 0.3338, 0.015], ["Si", 0.1668, 0.6662, 0.056], ["Si", 0.3327, 0.9998, 0.0555], ["Si", 0.1669, 0.1666, 0.0556], ["Si", 0.3329, 0.4995, 0.0552], ["Si", 0.4988, 0.8333, 0.0546], ["Si", 0.5003, 0.3341, 0.0554], ["Si", 0.6669, 0.6677, 0.055], ["Si", 0.8334, 0.0004, 0.0549], ["Si", 0.6656, 0.1657, 0.0554], ["Si", 0.8331, 0.5018, 0.0557], ["Si", 0.9992, 0.8331, 0.0552], ["Si", 0.9997, 0.3332, 0.0561], ["C", 0.1667, 0.5, 0.0693], ["C", 0.3333, 0.8333, 0.0693], ["C", 0.1667, 1.0, 0.0693], ["C", 0.3333, 0.3333, 0.0693], ["C", 0.5, 0.6667, 0.0693], ["C", 0.5, 0.1667, 0.0693], ["C", 0.6667, 0.5, 0.0693], ["C", 0.8333, 0.8333, 0.0693], ["C", 0.6667, 1.0, 0.0693], ["C", 0.8333, 0.3333, 0.0693], ["C", 0.0, 0.6667, 0.0693], ["C", 0.0, 0.1667, 0.0693], ["Si", 0.1667, 0.5, 0.1111], ["Si", 0.3333, 0.8333, 0.1111], ["Si", 0.1667, 1.0, 0.1111], ["Si", 0.3333, 0.3333, 0.1111], ["Si", 0.5, 0.6667, 0.1111], ["Si", 0.5, 0.1667, 0.1111], ["Si", 0.6667, 0.5, 0.1111], ["Si", 0.8333, 0.8333, 0.1111], ["Si", 0.6667, 1.0, 0.1111], ["Si", 0.8333, 0.3333, 0.1111], ["Si", 0.0, 0.6667, 0.1111], ["Si", 0.0, 0.1667, 0.1111], ["C", 0.1667, 0.6667, 0.125], ["C", 0.3333, 0.0, 0.125], ["C", 0.1667, 0.1667, 0.125], ["C", 0.3333, 0.5, 0.125], ["C", 0.5, 0.8333, 0.125], ["C", 0.5, 0.3333, 0.125], ["C", 0.6667, 0.6667, 0.125], ["C", 0.8333, 0.0, 0.125], ["C", 0.6667, 0.1667, 0.125], ["C", 0.8333, 0.5, 0.125], ["C", 0.0, 0.8333, 0.125], ["C", 0.0, 0.3333, 0.125], ["Si", 0.1667, 0.6667, 0.1667], ["Si", 0.3333, 0.0, 0.1667], ["Si", 0.1667, 0.1667, 0.1667], ["Si", 0.3333, 0.5, 0.1667], ["Si", 0.5, 0.8333, 0.1667], ["Si", 0.5, 0.3333, 0.1667], ["Si", 0.6667, 0.6667, 0.1667], ["Si", 0.8333, 0.0, 0.1667], ["Si", 0.6667, 0.1667, 0.1667], ["Si", 0.8333, 0.5, 0.1667], ["Si", 0.0, 0.8333, 0.1667], ["Si", 0.0, 0.3333, 0.1667], ["C", 1.0, 0.5, 0.1805], ["C", 0.1667, 0.8333, 0.1805], ["C", 0.0, 0.0, 0.1805], ["C", 0.1667, 0.3333, 0.1805], ["C", 0.3333, 0.6667, 0.1805], ["C", 0.3333, 0.1667, 0.1805], ["C", 0.5, 0.5, 0.1805], ["C", 0.6667, 0.8333, 0.1805], ["C", 0.5, 1.0, 0.1805], ["C", 0.6667, 0.3333, 0.1805], ["C", 0.8333, 0.6667, 0.1805], ["C", 0.8333, 0.1667, 0.1805], ["Si", 1.0, 0.5, 0.2223], ["Si", 0.1667, 0.8333, 0.2223], ["Si", 0.0, 0.0, 0.2223], ["Si", 0.1667, 0.3333, 0.2223], ["Si", 0.3333, 0.6667, 0.2223], ["Si", 0.3333, 0.1667, 0.2223], ["Si", 0.5, 0.5, 0.2223], ["Si", 0.6667, 0.8333, 0.2223], ["Si", 0.5, 1.0, 0.2223], ["Si", 0.6667, 0.3333, 0.2223], ["Si", 0.8333, 0.6667, 0.2223], ["Si", 0.8333, 0.1667, 0.2223], ["C", 0.1667, 0.6667, 0.2362], ["C", 0.3333, 0.0, 0.2362], ["C", 0.1667, 0.1667, 0.2362], ["C", 0.3333, 0.5, 0.2362], ["C", 0.5, 0.8333, 0.2362], ["C", 0.5, 0.3333, 0.2362], ["C", 0.6667, 0.6667, 0.2362], ["C", 0.8333, 0.0, 0.2362], ["C", 0.6667, 0.1667, 0.2362], ["C", 0.8333, 0.5, 0.2362], ["C", 0.0, 0.8333, 0.2362], ["C", 0.0, 0.3333, 0.2362], ["H", 0.1667, 0.6667, 0.2598], ["H", 0.3333, 0.0, 0.2598], ["H", 0.1667, 0.1667, 0.2598], ["H", 0.3333, 0.5, 0.2598], ["H", 0.5, 0.8333, 0.2598], ["H", 0.5, 0.3333, 0.2598], ["H", 0.6667, 0.6667, 0.2598], ["H", 0.8333, 0.0, 0.2598], ["H", 0.6667, 0.1667, 0.2598], ["H", 0.8333, 0.5, 0.2598], ["H", 0.0, 0.8333, 0.2598], ["H", 0.0, 0.3333, 0.2598], ["Y", 0.3207, 0.4393, 0.9358], ["Y", 0.173, 0.6096, 0.7719], ["O", 0.6457, 0.2981, 0.6389], ["O", 0.4999, 0.0874, 0.7855], ["Y", 0.0223, 0.8395, 0.9333], ["O", 0.5078, 0.5014, 0.6435], ["O", 0.8312, 0.0062, 0.6954], ["O", 0.0411, 0.8551, 0.8426], ["Si", 0.3989, 0.0891, 0.9417], ["Y", 0.033, 0.1606, 0.6714], ["Y", 0.9587, 0.1197, 0.929], ["O", 0.3085, 0.7528, 0.8762], ["O", 0.7615, 0.2549, 0.7064], ["Si", 0.4177, 0.6851, 0.8751], ["Si", 0.5416, 0.4774, 0.6782], ["O", 0.0148, 0.0096, 0.9636], ["O", 0.6654, 0.6351, 0.8192], ["O", 0.5424, 0.8629, 0.8008], ["Y", 0.6356, 0.9531, 0.6688], ["O", 0.2706, 0.8469, 0.7959], ["O", 0.4162, 0.4703, 0.699], ["O", 0.6645, 0.8448, 0.9626], ["O", 0.9371, 0.4403, 0.8613], ["O", 0.1591, 0.2677, 0.905], ["Si", 0.8419, 0.3804, 0.7317], ["O", 0.2736, 0.9708, 0.9211], ["O", 0.3419, 0.5392, 0.8557], ["O", 0.046, 0.5157, 0.8115], ["O", 0.8677, 0.3717, 0.9179], ["O", 0.4728, 0.0105, 0.9616], ["O", 0.6953, 0.3422, 0.9648], ["O", 0.8138, 0.1615, 0.8833], ["Si", 0.8219, 0.3159, 0.8847], ["O", 0.1777, 0.3453, 0.6423], ["O", 0.5266, 0.676, 0.7501], ["O", 0.5412, 0.3235, 0.6804], ["O", 0.5012, 0.0323, 0.6426], ["O", 0.5089, 0.5161, 0.9639], ["O", 0.9853, 0.4883, 0.9661], ["Si", 0.4916, 0.7843, 0.7319], ["O", 0.0517, 0.7267, 0.7614], ["Y", 0.4496, 0.4391, 0.7508], ["Si", 0.075, 0.3217, 0.737], ["Si", 0.0304, 0.9767, 0.8232], ["O", 0.0988, 0.3518, 0.7019], ["O", 0.0002, 0.971, 0.6403], ["O", 0.8346, 0.8794, 0.7466], ["Y", 0.2563, 0.3116, 0.8621], ["O", 0.3481, 0.7746, 0.7446], ["O", 0.8674, 0.8952, 0.913], ["O", 0.8632, 0.9489, 0.8188], ["Y", 0.6625, 0.7047, 0.9295], ["O", 0.9939, 0.4109, 0.7483], ["O", 0.4787, 0.7641, 0.6965], ["Si", 0.8422, 0.3522, 0.9526], ["O", 0.2486, 0.9757, 0.7418], ["O", 0.7847, 0.234, 0.8236], ["O", 0.1723, 0.1184, 0.6999], ["Si", 0.8908, 0.4065, 0.8251], ["O", 0.5831, 0.8054, 0.8679], ["Si", 0.4784, 0.1716, 0.6596], ["Y", 0.2749, 0.7592, 0.9276], ["O", 0.4206, 0.6508, 0.9111], ["O", 0.0628, 0.6948, 0.9057], ["O", 0.5166, 0.2055, 0.9191], ["O", 0.4258, 0.2512, 0.8646], ["O", 0.9054, 0.5299, 0.7137], ["O", 0.8637, 0.6793, 0.6397], ["Y", 0.0973, 0.7032, 0.8604], ["O", 0.8295, 0.6827, 0.9616], ["O", 0.4898, 0.0076, 0.8381], ["O", 0.1603, 0.8088, 0.9658], ["O", 0.3422, 0.1705, 0.964], ["O", 0.6683, 0.827, 0.6399], ["Y", 0.5573, 0.1373, 0.7399], ["O", 0.6425, 0.9604, 0.7365], ["O", 0.8374, 0.1983, 0.9629], ["O", 0.4154, 0.2358, 0.734], ["Si", 0.675, 0.5183, 0.7992], ["O", 0.7237, 0.3372, 0.7569], ["Y", 0.8727, 0.7087, 0.7276], ["O", 0.7762, 0.4643, 0.8168], ["Si", 0.0056, 0.8268, 0.6543], ["O", 0.9938, 0.495, 0.6424], ["O", 0.5154, 0.3728, 0.7955], ["O", 0.3091, 0.6368, 0.9633], ["Si", 0.4491, 0.942, 0.8049], ["O", 0.1241, 0.141, 0.8342], ["Si", 0.5339, 0.3168, 0.8931], ["Y", 0.6955, 0.7922, 0.7879], ["O", 0.8355, 0.1446, 0.6421], ["O", 0.53, 0.456, 0.9052], ["Si", 0.2933, 0.0978, 0.715], ["O", 0.9476, 0.1561, 0.744], ["O", 0.4027, 0.068, 0.6915], ["O", 0.6783, 0.3272, 0.8757], ["O", 0.0987, 0.9694, 0.7899], ["Si", 0.1687, 0.8888, 0.7723], ["Y", 0.2814, 0.5406, 0.6755], ["Y", 0.8143, 0.4612, 0.6699], ["O", 0.3462, 0.1656, 0.6403], ["Si", 0.8196, 0.0041, 0.7306], ["O", 0.1496, 0.8361, 0.6397], ["Y", 0.5576, 0.2336, 0.8272], ["Y", 0.7136, 0.0027, 0.8464], ["O", 0.7008, 0.5859, 0.691], ["O", 0.7136, 0.5896, 0.7661], ["O", 0.223, 0.4045, 0.7559], ["O", 0.1416, 0.3129, 0.9647], ["O", 0.9989, 0.8153, 0.6886], ["O", 0.34, 0.6822, 0.6403]]}, "definitions": "The barrier for holes is the channel's valence edge less the insulator's, and that for electrons is the insulator's conduction edge less the channel's. By our own rule, the glass's valence edge passes over one filled level for every 20 anions, which in oxides usually puts it 0.2 to 0.7 eV under the highest, and with nitrogen can put it further. Its conduction edge passes over up to as many empty levels that are spread over fewer than ten atoms.", "run_times": ["r²SCAN and HSE06 on the channel's crystal (8 atoms): 8 s on 16 vCPUs (Intel Xeon).", "melt, quench and vibrations of the glass with PET-MAD, 6 runs (110 atoms): 1,613 to 2,934 s each on 4 vCPUs (AMD EPYC).", "r²SCAN relaxation of the glass in the DFT code, 6 runs (110 atoms): 93 to 789 s each on 16 vCPUs (AMD EPYC, Intel Xeon).", "levels of the glass in the DFT code, once with HSE06 and twice with dielectric-dependent PBE0, 6 runs (110 atoms): 239 to 396 s each on 16 vCPUs (AMD EPYC, Intel Xeon).", "melt and quench of the insulator on the channel with PET-MAD, 10 runs (279 atoms): 650 to 1,751 s each on 16 vCPUs (AMD EPYC, Intel Xeon).", "r²SCAN relaxation of the stack in the DFT code, 10 runs (375 atoms): 175 to 555 s each on 16 vCPUs (AMD EPYC, Intel Xeon)."]}